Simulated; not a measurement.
{"formula": "Ta5B6", "space_group": "Cmmm", "property": "relaxed structure and formation energy", "method": {"name": "r²SCAN", "program": "dft", "known_error": "On alloys and other crystals with few anions or none in our tests, it missed measured formation enthalpies by 0.05 eV per atom and volumes by 1.5% on average."}, "notes": ["A learned potential took the relaxation's first steps, and DFT finished it. No distortion of lower symmetry was looked for, except any that an order of spins or orbitals brings, so the crystal may be unstable against one.", "The values with spin–orbit coupling rest on a further run, with no atom moved. All the others leave it out.", "The hull is built from a list of measured and predicted phases of these elements, in the same method. Most of those were relaxed by a learned potential and then loosely by DFT, which in a few left the potential's cell as it was.", "In our tests the cohesive energies of 22 transition metals missed by 0.4 eV per atom on average, and a compound carries its elements' errors in proportion.", "The states at the Fermi level are averaged over about 0.1 eV.", "A label such as Ta1 counts that element's sites, in the structure's order.", "The formation energy is relative to bcc Ta and α-rhombohedral B.", "Our list of phases has no other structure of this formula, so none was compared."], "values": {"formation_energy_eV_per_atom": -0.849, "energy_above_hull_meV_per_atom": 0, "cohesive_energy_eV_per_atom": 7.84, "band_gap_eV": 0.0, "states_at_fermi_level_per_eV_per_atom": 0.23, "unenhanced_sommerfeld_coefficient_mJ_per_K2_per_mol_of_atoms": 0.54, "density_g_per_cm3": 13.76, "volume_Å3_per_atom": 10.64, "magnetic_order": "none", "formation_energy_with_spin_orbit_eV_per_atom": -0.851, "band_gap_with_spin_orbit_eV": 0.0, "states_at_fermi_level_with_spin_orbit_per_eV_per_atom": 0.23, "dimensions_of_bonding": 3, "is_polar": false, "nearest_neighbours_Å": {"B–B": 1.8, "Ta–B": 2.36}, "neighbours": {"Ta1": "12 B (8 at 2.44 and 4 at 2.49 Å) and 8 Ta (4 at 3.03, 2 at 3.14 and 2 at 3.29 Å)", "Ta2": "7 B (2 at 2.36, 4 at 2.39 and 1 at 2.55 Å) and 10 Ta at 2.91 to 3.29 Å", "Ta3": "7 B (4 at 2.39, 2 at 2.43 and 1 at 2.53 Å) and 10 Ta at 2.91 to 3.29 Å", "B1": "2 B at 1.89 Å (112° apart) and 7 Ta (4 at 2.39, 2 at 2.43 and 1 at 2.55 Å)", "B2": "2 B at 1.85 Å (117° apart) and 7 Ta (4 at 2.39, 2 at 2.49 and 1 at 2.53 Å)", "B3": "3 B (1 at 1.80 and 2 at 1.85 Å) and 6 Ta (2 at 2.36 and 4 at 2.44 Å)"}, "lowest_mixture_of_other_formulas": [{"formula": "Ta3B4", "space_group": "Immm", "share_of_atoms": 0.636, "formation_energy_eV_per_atom": -0.827, "structure_is_from": "the Materials Project"}, {"formula": "TaB", "space_group": "Cmcm", "share_of_atoms": 0.364, "formation_energy_eV_per_atom": -0.884, "structure_is_from": "the Materials Project"}], "energy_above_that_mixture_meV_per_atom": -1}, "measured": ["Measured at an unlisted temperature: a = 3.139 Å, b = 22.602 Å and c = 3.289 Å (Bolmgren et al., Journal of the Less Common Metals, 1990; COD 1511648). The relaxed volume is 0.3% larger. In the measured cell, the relaxed fractional coordinates put every atom within 0.02 Å of its measured place.", "Measured: volume 10.61 Å³/atom (diffraction)."], "structure": {"cell": {"a": 3.144, "b": 22.656, "c": 3.286}, "sites": [["Ta", "2a", 0, 0, 0], ["Ta", "4i", 0, 0.3857, 0], ["Ta", "4j", 0, 0.1944, 0.5], ["B", "4i", 0, 0.2733, 0], ["B", "4j", 0, 0.0825, 0.5], ["B", "4j", 0, 0.4604, 0.5]], "relaxed_in": "r²SCAN", "before_relaxation": {"source": "a measured one from the Crystallography Open Database", "space_group": "Cmmm", "cell": {"a": 3.139, "b": 22.602, "c": 3.289}, "sites": [["Ta", "2a", 0, 0, 0], ["Ta", "4i", 0, 0.3855, 0], ["Ta", "4j", 0, 0.1943, 0.5], ["B", "4i", 0, 0.2734, 0], ["B", "4j", 0, 0.0832, 0.5], ["B", "4j", 0, 0.4603, 0.5]]}}, "notes_on_the_results": {"notes": ["The relaxed crystal is itself among the listed phases, one from the Materials Project, and the Materials Project or the COD lists a sample in its space group.", "No lower state came from starting with parallel spins."]}, "run_times": {"relaxation_and_ground_state": ["r²SCAN single point, 2 runs (11 atoms): 7 s (432 k-points, light settings) and 15 s (100 k-points, spin-polarised) on 4 vCPUs (AMD EPYC).", "r²SCAN single point, 3 runs (11 atoms): from 5 s to 9 s (both of those: 432 k-points, spin-polarised, light settings) on 16 vCPUs (AMD EPYC), summing to 20 s.", "r²SCAN relaxation (11 atoms, 495 k-points, 6 steps): 13 s on 16 vCPUs (AMD EPYC).", "r²SCAN single point with band energies (11 atoms, 560 k-points, bands at 429 k-points): 7 s on 16 vCPUs (AMD EPYC).", "r²SCAN single point with density of states (11 atoms, 243 k-points, 1,944-point k-mesh for the density of states): 8 s on 16 vCPUs (AMD EPYC).", "r²SCAN+SOC single point with density of states (11 atoms, 243 k-points, 1,944-point k-mesh for the density of states): 1.8 min on 16 vCPUs (Intel Xeon).", "Together these used 43 vCPU-minutes."]}}